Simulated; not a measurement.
{"formula": "PbRuCl6", "space_group": "C2/m", "property": "refractive index and optical absorption", "method": {"name": "r²SCAN+rVV10 by independent particles, moved to HSE06's gap, without excitons, local fields, phonons or spin–orbit coupling", "program": "dft", "known_error": "We have no test on magnets, and in our tests on 54 other crystals with direct gaps over 1.2 eV, it missed the refractive index measured below the gap by 3% on average."}, "notes": ["Spin–orbit coupling, which is left out, may change the gap and this spectrum.", "The onsets share the error of HSE06's gap. In our one test on a magnet of a 4d or 5d metal HSE06's gap was about 2 eV wider than the measured one, and in 44 magnetic insulators of 3d metals it missed by 0.7 eV on average.", "The remaining notes are on the crystal's structure and ground state.", "Without a U, the gap in r²SCAN+rVV10 of a compound with moments on an open d shell can be several times too narrow.", "The magnetic orders were compared without spin–orbit coupling, which is strong on Ru, and can change which is lowest.", "r²SCAN+rVV10 can choose the wrong magnetic order, or give one to a crystal that really has none."], "values": {"refractive_index_at_long_wavelengths": 2.25, "electronic_permittivity": 5.07, "refractive_index_at_589_nm": 2.55, "refractive_index_at_589_nm_by_polarisation": {"along b": 2.23, "nearly perpendicular to the bc plane": 2.31, "at 8° from c": 3.02}, "birefringence_at_long_wavelengths": 0.412, "birefringence_at_589_nm": 0.783, "abbe_number": null, "onset_of_direct_absorption_at_1_per_μm_eV": 1.77, "onset_above_band_gap_eV": 0.0, "onset_of_direct_absorption_at_10_per_μm_eV": 2.41, "direct_absorption_at_589_nm_per_μm": 0, "efficiency_of_an_ideal_solar_cell_0.5_μm_thick_by_direct_absorption_percent": 21.2}, "structure": {"cell": {"a": 7.78, "b": 8.825, "c": 7.288, "beta": 119.84}, "sites": [["Pb", "2a", 0, 0, 0], ["Ru", "2c", 0, 0, 0.5], ["Cl", "4i", 0.2776, 0, 0.4663], ["Cl", "8j", 0.136, 0.1848, 0.7672]], "relaxed_in": "r²SCAN+rVV10", "starting_structure": "a calculated one from the Alexandria database"}, "ground_state": {"method": "r²SCAN+rVV10", "program": "dft", "energy_above_hull_meV_per_atom": 71, "magnetic_order": "antiferromagnetic"}, "notes_on_the_results": {"notes": ["Every transition is moved up by 1.27 eV, which makes the least direct gap 1.77 eV, as in HSE06. That is also its band gap.", "The transition across r²SCAN+rVV10's least direct gap is forbidden or nearly so: its Kane energy 2|p|²/m is under 0.01 eV. The first transition at that point whose mean Kane energy is 1 eV or more lies 2.97 eV higher.", "The polarisations' onsets lie close together: their spread, from where one reaches 1 per μm to where all do, is 0.04 eV.", "Up to 9 eV, the mean ε₂, smoothed by 0.1 eV, has 5 peaks, of which the lowest in energy and the most prominent are 0.83 at 1.9 eV, 5.1 at 2.6 eV, 2.4 at 3.4 eV and 6.2 at 6.8 eV.", "The mean index rises by 0.2340 from 656 to 486 nm, for an Abbe number of 6.6, which doesn't count, since the crystal absorbs at or near those wavelengths.", "Sunlight (AM1.5G) offers 20.5 mA/cm² above the band gap of 1.77 eV, of which a film 500 nm thick on a mirror, with no reflection at its front, absorbs 15.7. With only the radiative loss of a perfect absorber with that gap, a film's efficiency would be 21.2%. That is as uncertain as the absorption near the edge.", "The shift exceeds the gap that it corrects, so the strength of the absorption near the edge is uncertain. Where that absorption is strong, the index is uncertain too, even at long wavelengths. In a magnet one shift for all transitions is crude, and those within an ion's own shell, which colour many such crystals, are missing. Local fields would lower the index and the absorption most for light polarised perpendicular to its chains. With Pb, spin–orbit coupling could lower the edge by anything from almost nothing to about 1.2 eV, and no value from this spectrum is corrected for that. If p, d or f levels of Pb form a band edge, spin–orbit coupling mixes them, which can brighten a weak or forbidden transition, though not one that parity forbids."]}, "run_times": {"this_property": ["HSE06 single point with band energies (16 atoms, 18 k-points, bands at 7 k-points, spin-polarised): 83 s on 16 vCPUs (Intel Xeon).", "r²SCAN+rVV10 single point with independent-particle optics (16 atoms, 90 k-points, 160 bands, k·p interpolation between the k-points, spin-polarised): 85 s on 16 vCPUs (Intel Xeon).", "r²SCAN+rVV10 single point with independent-particle optics (16 atoms, 90 k-points, 1 k-point for the optics, 31 empty bands, spin-polarised): 37 s on 16 vCPUs (Intel Xeon).", "Together these used 55 vCPU-minutes."]}}